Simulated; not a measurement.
{"formula": "Ba2Sc2Sb2S", "space_group": "I4/mmm", "property": "relaxed structure and formation energy", "method": {"name": "r²SCAN+rVV10", "program": "dft", "known_error": "On compounds with a large volume per atom in our tests, it missed measured formation enthalpies by 0.06 eV per atom and volumes by 1.7% on average. Its competing phases and elements may have used any of our builds. Put on one zero, their energies agreed within 0.13 meV per atom in nine of ten, but about one magnetic run in fifty ended in another state."}, "notes": ["A learned potential took the relaxation's first steps, and DFT finished it. No distortion of lower symmetry was looked for, except any that an order of spins or orbitals brings, so the crystal may be unstable against one.", "The values with spin–orbit coupling rest on a further run, with no atom moved and the spins started along c. All the others leave it out.", "The hull is built from a list of measured and predicted phases of these elements, in the same method. Most of those were relaxed by a learned potential and then loosely by DFT, which in a few left the potential's cell as it was.", "In our tests the cohesive energies of 22 transition metals missed by 0.4 eV per atom on average, and a compound carries its elements' errors in proportion.", "The states at the Fermi level are averaged over about 0.1 eV.", "Our list of phases has no other structure of this formula, so none was compared."], "caution": "Some of these results are doubtful; see the notes after them.", "structure": {"cell": {"a": 4.903, "c": 17.602}, "sites": [["Ba", "4e", 0, 0, 0.1748], ["Sc", "4c", 0, 0.5, 0], ["Sb", "4e", 0, 0, 0.3846], ["S", "2a", 0, 0, 0]], "relaxed_in": "r²SCAN+rVV10", "before_relaxation": {"source": "a calculated one from the Alexandria database", "space_group": "I4/mmm", "cell": {"a": 4.934, "c": 17.787}, "sites": [["Ba", "4e", 0, 0, 0.1743], ["Sc", "4c", 0, 0.5, 0], ["Sb", "4e", 0, 0, 0.3856], ["S", "2a", 0, 0, 0]]}}, "values": {"formation_energy_eV_per_atom": -1.451, "energy_above_hull_meV_per_atom": 49, "cohesive_energy_eV_per_atom": 4.53, "band_gap_eV": 0.0, "states_at_fermi_level_per_eV_per_atom": 0.94, "unenhanced_sommerfeld_coefficient_mJ_per_K2_per_mol_of_atoms": 2.22, "density_g_per_cm3": 5.03, "volume_Å3_per_atom": 30.22, "magnetic_order": "ferromagnetic", "kind_of_order_is_decided_in_this_method": false, "net_moment_μB_per_formula_unit": 1.17, "formation_energy_with_spin_orbit_eV_per_atom": -1.451, "band_gap_with_spin_orbit_eV": 0.0, "states_at_fermi_level_with_spin_orbit_per_eV_per_atom": 0.93, "dimensions_of_bonding": 3, "is_polar": false, "nearest_neighbours_Å": {"Sc–S": 2.45, "Ba–S": 3.08, "Sc–Sb": 3.18}, "neighbours": {"Ba": "1 S at 3.08 Å and 5 Sb (4 at 3.62 and 1 at 3.69 Å)", "Sc": "2 S at 2.45 Å (180° apart), 4 Sb at 3.18 Å and 4 Sc at 3.47 Å", "Sb": "4 Sc at 3.18 Å and 5 Ba (4 at 3.62 and 1 at 3.69 Å)", "S": "4 Sc at 2.45 Å and 2 Ba at 3.08 Å [SSc₄Ba₂ octahedron]"}, "shortest_distances_of_other_pairs_Å": {"Ba–Sc": 3.93}, "lowest_mixture_of_other_formulas": [{"formula": "Sc5Sb3", "space_group": "Pnma", "share_of_atoms": 0.381, "formation_energy_eV_per_atom": -0.991, "structure_is_from": "the Materials Project"}, {"formula": "Ba3ScSb3", "space_group": "P2_1/c", "share_of_atoms": 0.333, "formation_energy_eV_per_atom": -1.267, "structure_is_from": "Alexandria"}, {"formula": "BaS", "space_group": "Fm-3m", "share_of_atoms": 0.286, "formation_energy_eV_per_atom": -2.448, "structure_is_from": "the Materials Project"}], "energy_above_that_mixture_meV_per_atom": 49}, "notes_on_the_results": {"notes": ["The formation energy is relative to bcc Ba, hcp Sc (ferromagnetic in r²SCAN+rVV10, unlike the real metal; the moments lower that metal by about 40 meV per Sc atom), rhombohedral Sb and orthorhombic S₈.", "The magnetic order is undecided, since the lowest states are too close to rank with confidence. DFT often gives a metal weak moments that the real one lacks, so this one's may not be real."]}, "run_times": {"relaxation_and_ground_state": ["The learned potential PET-MAD, first guess at the structure, which DFT may not use (7 atoms): 11 s on 4 vCPUs (AMD EPYC).", "r²SCAN+rVV10 single point, 6 runs (7 atoms): from 7 s (243 k-points, light settings) to 35 s (256 k-points, spin-polarised, light settings) on 4 vCPUs (AMD EPYC), summing to 1.7 min.", "r²SCAN+rVV10 single point, 7 runs (spin-polarised): from 6 s to 16 s (both of those: 14 atoms, 128 k-points, light settings) on 16 vCPUs (AMD EPYC), summing to 71 s.", "r²SCAN+rVV10 relaxation, 2 runs (7 atoms, 243 k-points): 8 s (4 steps) and 16 s (spin-polarised, 5 steps) on 16 vCPUs.", "r²SCAN+rVV10 single point with band energies (7 atoms, 392 k-points, bands at 127 k-points, spin-polarised): 17 s on 16 vCPUs (AMD EPYC).", "r²SCAN+rVV10 single point with density of states (7 atoms, 147 k-points, 1,176-point k-mesh for the density of states, spin-polarised): 15 s on 16 vCPUs (AMD EPYC).", "r²SCAN+rVV10+SOC single point with density of states (7 atoms, 147 k-points, 1,176-point k-mesh for the density of states): 29 s on 16 vCPUs (AMD EPYC).", "Together these used 49 vCPU-minutes."]}}